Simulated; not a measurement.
{"formula": "Tl3CuNb2Se12", "space_group": "P2_1/c", "property": "relaxed structure and ground state", "method": {"name": "PBEsol", "program": "dft", "in_general": "The crystal is relaxed with density functional theory in a plane-wave PAW code, using PBEsol, a GGA functional, with spin. DFT starts from a learned potential's guess (PET-MAD or PET-OMat) where that lies near the starting structure, and from the starting structure too where the guess goes far. A few collinear magnetic orders are tried wherever a moment survives, and the relaxation keeps the starting symmetry unless such an order lowers it. All this is at 0 K, for perfectly ordered crystals, without zero-point energy, spin–orbit coupling, a Hubbard U or long-range dispersion forces.", "caveats": ["Spin–orbit coupling, which is left out, may narrow or close this gap. In our tests on 202 insulators with thallium, pooled over methods from PBE and r²SCAN to hybrids and G₀W₀, it took 0.15 eV off the gap in the median, and up to 1.0."]}, "values": {"volume_Å3_per_atom": 25.75, "density_g_per_cm3": 6.48, "formation_energy_eV_per_atom": -0.442, "band_gap_eV": 0.85, "least_direct_gap_eV": 0.91, "magnetic_order": "none"}, "structure": {"cell": {"a": 9.536, "b": 13.187, "c": 16.724, "beta": 118.16}, "sites": [["Tl", "4e", 0.1033, 0.0908, 0.2366], ["Tl", "4e", 0.2504, 0.5731, 0.9989], ["Tl", "4e", 0.3356, 0.1214, 0.8591], ["Cu", "4e", 0.1067, 0.189, 0.4302], ["Nb", "4e", 0.2149, 0.7251, 0.2184], ["Nb", "4e", 0.4085, 0.223, 0.5871], ["Se", "4e", 0.0007, 0.6404, 0.6297], ["Se", "4e", 0.0013, 0.1078, 0.0183], ["Se", "4e", 0.0676, 0.7051, 0.8014], ["Se", "4e", 0.0821, 0.5622, 0.1552], ["Se", "4e", 0.13, 0.2296, 0.577], ["Se", "4e", 0.327, 0.7204, 0.614], ["Se", "4e", 0.3495, 0.6613, 0.3921], ["Se", "4e", 0.3592, 0.6024, 0.8199], ["Se", "4e", 0.3595, 0.1564, 0.4387], ["Se", "4e", 0.3923, 0.0843, 0.0655], ["Se", "4e", 0.3893, 0.0667, 0.6746], ["Se", "4e", 0.4952, 0.6775, 0.2442]], "relaxed_in": "PBEsol", "starting_structure": "a measured one from the Crystallography Open Database", "before_relaxation": {"space_group": "P2_1/c", "cell": {"a": 9.575, "b": 13.172, "c": 16.83, "beta": 117.73}, "sites": [["Tl", "4e", 0.1076, 0.0904, 0.2336], ["Tl", "4e", 0.2391, 0.5797, 0.9969], ["Tl", "4e", 0.3253, 0.1179, 0.85], ["Cu", "4e", 0.1068, 0.1846, 0.4272], ["Nb", "4e", 0.2169, 0.7251, 0.2229], ["Nb", "4e", 0.4102, 0.222, 0.5837], ["Se", "4e", 0.0029, 0.6411, 0.6298], ["Se", "4e", 0.0041, 0.1147, 0.0177], ["Se", "4e", 0.0619, 0.7072, 0.8011], ["Se", "4e", 0.0881, 0.562, 0.1612], ["Se", "4e", 0.1307, 0.2258, 0.575], ["Se", "4e", 0.3333, 0.7203, 0.6204], ["Se", "4e", 0.3531, 0.6585, 0.3968], ["Se", "4e", 0.3597, 0.6012, 0.8231], ["Se", "4e", 0.3629, 0.1553, 0.4382], ["Se", "4e", 0.3916, 0.0844, 0.0617], ["Se", "4e", 0.3942, 0.0644, 0.6711], ["Se", "4e", 0.4973, 0.6792, 0.247]]}}, "measured": ["Measured at 175 K: a = 9.575 Å, b = 13.172 Å, c = 16.830 Å and β = 117.73° (McGuire et al., Chemistry of Materials, 2005; COD 4000525). The relaxed volume is 1.3% smaller. In the measured cell, the relaxed fractional coordinates put every atom within 0.15 Å of its measured place."], "notes_on_the_results": {"notes": ["Relaxed Tl₃CuNb₂Se₁₂: space group P2_1/c, 72 atoms in the primitive cell, 25.75 Å³ per atom, 6.48 g/cm³", "Neighbours: Tl1 has 6 Se at 3.05 to 3.44 Å [1 more Se at 3.67 Å]. Tl2 has 8 Se at 3.18 to 3.66 Å [2 more Se at 3.83 to 3.89 Å]. Tl3 has 11 Se at 3.18 to 3.94 Å [1 more Se at 4.40 Å]. Cu has 4 Se at 2.38 to 2.48 Å and 2 Nb at 2.87 and 2.94 Å [CuSe₄ tetrahedron, angles 92 to 116°]. Nb1 and Nb2 have 7 Se at 2.46 to 2.84 Å and 1 Cu at 2.87 to 2.94 Å [distorted NbSe₇ pentagonal bipyramid]. Se1 has 1 Cu at 2.48 Å, 2 Se at 2.50 and 2.77 Å, 1 Nb at 2.58 Å and 2 Tl at 3.31 and 3.44 Å. Se2 has 3 Se (1 at 2.44, 1 at 2.50 and 1 at 2.91 Å, the nearest two 91° apart) and 1 Tl at 3.31 Å. Se3 has 1 Nb at 2.57 Å, 3 Se (1 at 2.77, 1 at 2.96 and 1 at 2.98 Å) and 3 Tl (1 at 3.05, 1 at 3.40 and 1 at 3.67 Å). Se4 has 1 Cu at 2.38 Å, 1 Nb at 2.46 Å (Cu–Se–Nb 75°) and 3 Tl (1 at 3.09, 1 at 3.49 and 1 at 3.66 Å). Se5 has 1 Cu at 2.42 Å, 1 Se at 2.44 Å and 1 Nb at 2.58 Å. Se6, Se10 and Se11 have 1 Se at 2.40 to 2.44 Å, 1 Nb at 2.54 to 2.58 Å (Se–Se–Nb 62 to 64°) and 2 Tl at 3.18 to 3.55 Å. Se7 has 2 Se at 2.44 and 2.96 Å, 2 Nb at 2.65 and 2.70 Å and 3 Tl (1 at 3.76, 1 at 3.85 and 1 at 3.92 Å). Se8 has 2 Se at 2.40 and 2.98 Å, 2 Nb at 2.57 and 2.78 Å and 2 Tl at 3.34 and 3.62 Å. Se9 has 1 Cu at 2.39 Å, 1 Nb at 2.46 Å (Cu–Se–Nb 73°) and 4 Tl at 3.18 to 3.53 Å. Se12 has 1 Se at 2.41 Å and 2 Nb at 2.58 and 2.84 Å. The shortest Tl–Cu distance is 3.47 Å, Nb–Nb 3.59 Å and Tl–Nb 3.88 Å.", "DFT ends in this structure both from the starting structure and from a learned potential's guess.", "Formation energy: −0.442 eV per atom, from hcp Tl (space group P6_3/mmc), fcc Cu (space group Fm-3m), bcc Nb (space group Im-3m) and trigonal Se (space group P3_121).", "Magnetism: no moments survive from a start with parallel spins.", "Band gap (PBEsol): 0.85 eV, indirect, from a point near k = (0.33, 0, −0.72) to the zone-boundary point k = (0.5, 0.5, 0). At their nearest, the two edges' k-points lie 0.27 Å⁻¹ apart. The least direct gap is 0.91 eV, at Γ. Spin–orbit coupling, which is left out, may narrow or close this gap. In our tests on 202 insulators with thallium, pooled over methods from PBE and r²SCAN to hybrids and G₀W₀, it took 0.15 eV off the gap in the median, and up to 1.0. Here k is in the reciprocal axes of the conventional cell."]}, "run_times": {"this_calculation": ["The learned potential PET-MAD, first guess at the structure, which DFT may not use (72 atoms): 20 s on 4 vCPUs (Intel Xeon).", "PBEsol single point, 4 runs (72 atoms): from 45 s (6 k-points, spin-polarised) to 4.1 min (32 k-points) on 16 vCPUs, summing to 8.2 min.", "PBEsol relaxation, 3 runs (72 atoms): from 53 s (24 k-points, 2 steps) to 3.0 min (12 k-points, 14 steps) on 16 vCPUs (AMD EPYC), summing to 5.7 min.", "PBEsol single point with band energies, 3 runs (72 atoms, 16 k-points): from 95 s (bands at 16 k-points) to 3.5 min (bands at 54 k-points) on 16 vCPUs, summing to 8.2 min.", "Together these used 5.9 vCPU-hours."]}}